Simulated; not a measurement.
{"formula": "La4Cu3Au", "space_group": "Pmm2", "property": "plasma frequency and Fermi velocity", "method": {"name": "r²SCAN", "program": "The DFT code and BoltzTraP2 26.3.1", "known_error": "In our tests on 28 metals, its plasma frequencies missed the measured ones by 13% in the median and were mostly too high, most of all in the magnets Fe and FeSn, at 1.7 and 2.6 times the measured."}, "notes": ["BoltzTraP2 interpolated the bands from 1195 irreducible k-points. The sums over the Fermi surface are at 300 K, without spin–orbit coupling. The plasma frequency is Drude's, unscreened. All electrons are taken to have one mean free path λ, which isn't calculated. Correlations that make electrons heavier are left out.", "These are the figures of the magnetic order that is given, and can change much with that order."], "caution": "The crystal's structure or ground state is in some doubt; see the notes after the results.", "values": {"plasma_frequency_eV": 3.07, "rms_fermi_velocity_1e5_m_per_s": 3.53, "resistivity_times_mean_free_path_1e-16_ohm_m2": 20.1, "lowest_plasma_frequency_eV": 2.78, "highest_plasma_frequency_eV": 3.24, "resistivity_times_mean_free_path_along_best_axis_1e-16_ohm_m2": 17.3, "resistivity_times_mean_free_path_along_worst_axis_1e-16_ohm_m2": 24.5, "spin_polarisation_of_current_percent": -8}, "structure": {"cell": {"a": 3.973, "b": 4.656, "c": 11.164}, "sites": [["La", "1a", 0, 0, 0], ["La", "1b", 0, 0.5, 0.281], ["La", "1c", 0.5, 0, 0.5017], ["La", "1d", 0.5, 0.5, 0.7686], ["Cu", "1a", 0, 0, 0.7033], ["Cu", "1b", 0, 0.5, 0.5717], ["Cu", "1c", 0.5, 0, 0.2126], ["Au", "1d", 0.5, 0.5, 0.063]], "relaxed_in": "r²SCAN", "starting_structure": "a calculated one from the Alexandria database"}, "ground_state": {"method": "r²SCAN", "program": "dft", "energy_above_hull_meV_per_atom": 22, "magnetic_order": "ferromagnetic", "kind_of_order_is_decided_in_this_method": false}, "notes_on_the_results": {"notes": ["The plasma frequency is 3.24 eV along a, 3.18 along b and 2.78 along c, with a root mean square of 3.07.", "The resistivity times λ is 17.3 × 10⁻¹⁶ Ω m² along a, 19.5 along b and 24.5 along c, with a harmonic mean of 20.1.", "The mean plasma frequency is 2.08 eV for the majority spin and 2.26 eV for the minority spin, which add in squares. In these sums the two spins have 0.41 and 0.34 states per eV and atom, with root-mean-square velocities of 3.22 and 3.87 × 10⁵ m/s. With one relaxation time, the current's spin polarisation is 8%, in favour of the minority spin.", "The remaining notes are on the crystal's structure and ground state.", "The magnetic order is undecided, since the lowest states are too close to rank with confidence. DFT often gives a metal weak moments that the real one lacks, so this one's may not be real."]}, "run_times": {"this_property": ["r²SCAN single point with band energies, 8 runs (8 atoms, 432 k-points, spin-polarised): from 54 s (bands at 72 k-points) to 1.9 min (bands at 320 k-points) on 16 vCPUs (AMD EPYC), summing to 12 min.", "BoltzTraP2, band interpolation and Boltzmann transport, 4 runs (8 atoms, 16 bands): from 7 s (72 irreducible k-points) to 21 s (1,195 irreducible k-points) on 4 vCPUs (AMD EPYC), summing to 45 s.", "Together these used 3.3 vCPU-hours."]}}